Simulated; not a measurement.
{"formula": "FeNiIr6", "space_group": "P4/mmm", "property": "orbital make-up of the electronic states", "method": {"name": "r²SCAN, with Löwdin's projections of the states", "program": "our DFT code", "known_error": "In our tests on 61 crystals, our DFT code and VASP agreed within 0.05 eV on a centre and 1 point on a share nine times in ten, but another choice of orbitals often changes a share by 10 to 60% of itself, and typically moves a centre by 0.1 eV, or by 0.3 for an early metal's d and 0.7 for a metal's p."}, "notes": ["Our DFT code projects the states on free atoms' orbitals, made orthogonal by Löwdin's method, and our own script averages over energy, so counts and shares are approximate.", "A shell's centre is the mean energy of the middle 80% of its filled states, over all its element's atoms, and its marks are the means around their 10% and 90% points. Its count includes its share of the bonds, so a formally empty shell has one too.", "Energies are from the Fermi level, and states are counted down to −12 eV. A shell may have gaps between its marks, so its centre is a mean and needn't be a level. Weight in a distant band can pull a mark far out, and the centre too.", "Densities of states are of both spins, and are converged to about 5%, except beside narrow peaks and in dips. Those at the Fermi level are averaged over about 0.1 eV, so beside a steep edge they take in its tail.", "The rest of the states lies in shells that aren't named, such as most elements' outer s, or in no orbital, as between the atoms. Most metals' empty p shells aren't projected on, so their neighbours' counts and shares take in part of that weight.", "These states are calculated without spin–orbit coupling, which would split Ir 5d.", "The remaining notes are on the crystal's structure and ground state.", "r²SCAN puts the magnetic metals Cr, Fe and Co too low in energy beside many of their compounds, so one that has been made can seem unstable, most of all where that element is among its competing phases.", "r²SCAN can give a metal moments that are too large, or that the real one lacks, and can choose the wrong order."], "caution": "The crystal's structure or ground state is in some doubt; see the notes after the results.", "structure": {"cell": {"a": 3.792, "c": 7.587}, "sites": [["Fe", "1a", 0, 0, 0], ["Ni", "1b", 0, 0, 0.5], ["Ir", "1c", 0.5, 0.5, 0], ["Ir", "1d", 0.5, 0.5, 0.5], ["Ir", "4i", 0, 0.5, 0.2509]], "relaxed_in": "r²SCAN", "starting_structure": "a calculated one from the Alexandria database"}, "values": {"filled_shells": {"Fe 3d": {"electrons_per_atom": 6.5, "centre_eV": -3.54, "lower_mark_eV": -5.9, "upper_mark_eV": -1.0}, "Ni 3d": {"electrons_per_atom": 8.7, "centre_eV": -2.46, "lower_mark_eV": -4.7, "upper_mark_eV": -0.8}, "Ir 5d": {"electrons_per_atom": 7.9, "centre_eV": -3.6, "lower_mark_eV": -6.4, "upper_mark_eV": -0.7}}, "states_at_the_fermi_level_per_eV_per_atom": 0.98, "mean_states_per_eV_per_atom_in_ranges_from_the_fermi_level": {"−1.5 to 0 eV": 1.17, "−0.3 to 0 eV": 1.12, "0 to 0.3 eV": 0.99, "0 to 1.5 eV": 0.89}, "shares_at_the_fermi_level_percent": {"Ir 5d": 72, "Ni 3d": 14, "Fe 3d": 6, "the rest": 7}, "states_at_the_fermi_level_per_eV_per_atom_of_its_element": {"Fe 3d": 0.5, "Ni 3d": 1.1, "Ir 5d": 0.94}}, "ground_state": {"method": "r²SCAN", "program": "our DFT code", "energy_above_hull_meV_per_atom": 77, "magnetic_order": "ferrimagnetic"}, "notes_on_the_results": {"notes": ["Within 1.5 eV of the Fermi level the density of states, per eV and atom and averaged over about 0.1 eV, is highest (1.33) at −1.25 eV. Within 1.5 eV of the Fermi level it is lowest (0.75) at +0.85 eV.", "The remaining notes are on the crystal's structure and ground state.", "In its magnetic order, a distortion shifts atoms by up to 0.02 Å, which is averaged out in the structure that is given."]}, "run_times": {"this_property": ["Our DFT code, r²SCAN single point with density of states (16 atoms, 324 k-points, 1,700-point k-mesh for the density of states, spin-polarised): 4.0 min on 16 vCPUs (Intel Xeon)."]}}